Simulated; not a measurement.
{"formula": "Ta2PtSe7", "space_group": "C2/m", "property": "surface energy and work function", "of": {"face": "(4 0 1)", "termination": "half a plane of Se, with half a plane of Se at 0.23 Å, Se at 0.52 Å, half a plane of Se at 0.64 Å, half a plane of Se at 0.84 Å and Ta4Pt2 at 1.99 Å beneath it as cut"}, "method": {"name": "r²SCAN+rVV10 on a slab", "program": "dft", "known_error": "In our r²SCAN tests, work functions were 0.2 eV too low on average and up to 0.7 (37 faces of 16 crystals), and five elements' mean surface energies within 21% of measurement; compounds' are untested."}, "notes": ["The surface stress is rough: in our test on one face of a metal, it went from 0.8 to 1.9 N/m with the mesh and the thickness.", "Layers, chains or molecules can stay where the learned potential left them, with forces under the limit, so the outer atoms' moves are unsure.", "The cut isn't flat, but goes round some atoms.", "The cut breaks 1.4 Ta–Se (2.75 Å) bonds per nm², for the two new faces together.", "The slab is bare and stoichiometric. A learned potential (PET-OMat) chose its cut and starting positions, from which r²SCAN+rVV10 relaxed it. A reconstruction may have been missed, and no other thickness was tried.", "The values leave out spin–orbit coupling."], "structure": {"cell": {"a": 14.217, "b": 3.547, "c": 18.822, "beta": 109.31}, "sites": [["Pt", "4i", 0.1899, 0, 0.2093], ["Ta", "4i", 0.2688, 0, 0.908], ["Ta", "4i", 0.3478, 0, 0.6016], ["Se", "4i", 0.0272, 0, 0.4187], ["Se", "4i", 0.0694, 0, 0.2934], ["Se", "4i", 0.1421, 0, 0.9891], ["Se", "4i", 0.2336, 0, 0.6955], ["Se", "4i", 0.2982, 0, 0.4475], ["Se", "4i", 0.3499, 0, 0.1706], ["Se", "4i", 0.4218, 0, 0.8717]], "relaxed_in": "r²SCAN+rVV10", "starting_structure": "a calculated one from the Materials Project", "slab": {"atoms": 80, "thickness_A": 12.5, "surface_cell": {"a": 3.55, "b": 40.59, "gamma": 87.5}}}, "values": {"surface_energy_J_per_m2": 0.24, "work_function_eV": 5.33, "tensile_surface_stress_averaged_over_directions_N_per_m": 0.1, "outer_atoms_move_out_from_slab_middle_A": {"Se": -0.17}}, "ground_state": {"method": "r²SCAN+rVV10", "program": "dft", "energy_above_hull_meV_per_atom": 4, "magnetic_order": "none"}, "run_times": {"this_property": ["The learned potential PET-OMat, first guess at the structure, which DFT may not use (20 atoms): 14 s on 4 vCPUs (AMD EPYC).", "The learned potential PET-OMat, screening and relaxations of candidate slabs, 4 runs: from 2.7 min (at most 112 atoms, 1 face) to 7.2 min (at most 112 atoms, 14 faces) on 16 vCPUs (AMD EPYC), summing to 18 min.", "r²SCAN+rVV10 relaxation in a fixed cell, 3 runs (cell with vacuum): from 98 s (40 atoms, 22 k-points, 6 steps) to 3.9 min (80 atoms, 11 k-points, 7 steps) on 16 vCPUs (AMD EPYC), summing to 7.9 min.", "r²SCAN+rVV10 single point, 6 runs: from 70 s (40 atoms, 48 k-points, cell with vacuum) to 3.8 min (80 atoms, 32 k-points, cell with vacuum) on 16 vCPUs (AMD EPYC), summing to 14 min.", "Together these used 11 vCPU-hours.", "These runs were for 3 cuts of its faces together."]}}